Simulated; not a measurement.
{"formula": "Sr2AlNbO6", "space_group": "Fm-3m", "property": "the electronic and static permittivities, Born charges and optical vibrations at Γ", "method": {"name": "the dielectric response, starting from the crystal as relaxed in r²SCAN+D3", "program": "our DFT code", "run_in": "r²SCAN+D3", "as_run": ["Our DFT code calculated the response to a field and the vibrations at Γ by perturbation theory in r²SCAN+D3, for the relaxed crystal."], "by_quantity": ["birefringence: r²SCAN+D3, of the electrons alone, at long wavelengths; in size", "refractive index: r²SCAN+D3, of the electrons alone, at long wavelengths"], "in_general": "Perturbation theory gives the electronic permittivity and, except in most magnets, the Born charges. Where it can't take the ground state's functional, another stands in. Harmonic vibrations give the ions' part. Against measurements, r²SCAN's electronic permittivity was typically 5% off (HSE06's 2%), at worst 31% high or 66% low, and the top frequency 3%. Across 120 crystals, r²SCAN's static permittivity was typically 4% off below 20, and 21% above. Our DFT code gives the electrons' response and force constants. A repeat uses VASP. Our own scripts take slopes where runs give only forces or Berry phases, impose symmetry and sum rules, find the modes, and apply Gonze and Lee's formulas."}, "notes": ["Our DFT code calculated the response to a field and the vibrations at Γ by perturbation theory in r²SCAN+D3, for the relaxed crystal."], "values": {"electronic_permittivity": 4.24, "static_permittivity": 24.5, "refractive_index": 2.059, "birefringence": 0, "lowest_optical_vibration_at_Γ_in_cm⁻¹": 40, "highest_vibration_at_Γ_without_the_longitudinal_shift_in_cm⁻¹": 859, "highest_vibration_at_Γ_with_the_longitudinal_shift_in_cm⁻¹": 859}, "structure": {"cell": {"a": 7.764}, "sites": [["Sr", "8c", 0.25, 0.25, 0.25], ["Al", "4a", 0, 0, 0], ["Nb", "4b", 0.5, 0.5, 0.5], ["O", "24e", 0.2453, 0, 0]], "relaxed_in": "r²SCAN+D3", "starting_structure": "a calculated one from the Materials Cloud three-dimensional crystals database, as copied in the data set Massive Atomic Diversity"}, "notes_on_the_results": {"notes": ["Electronic permittivity ε∞, with the ions held: 4.24. Well below the gap and above the vibrations, the mean gives a refractive index of 2.059.", "Born charges in e, as means over directions: Sr +2.55, Al +4.08, Nb +6.23, O −2.57 (principal values −3.85, −1.93 and −1.93).", "Static permittivity, with the ions free and the cell held: 24.5. Of the 20.3 that the ions add to the mean, 9.25 comes from the vibration at 156 cm⁻¹ (kinetic energy 54% Sr, 30% O and 13% Nb) and 9.24 from that at 310 cm⁻¹ (48% O and 45% Nb). The polar vibrations' mean frequency, weighted by what each adds and taken over inverse squares, is 205 cm⁻¹.", "Optical vibrations at Γ, without the longitudinal shift, in cm⁻¹: 40 (×3), 145 (×3), 156* (×3), 287 (×3), 310* (×3), 448* (×3), 466 (×3), 564 (×2), 647* (×3), 859. Those marked * are infrared-active. The lowest one's kinetic energy is 100% O, and the highest one's 100% O. With the field that a long polar wave brings, the polar vibrations reach 794 cm⁻¹ at most, so the highest frequency is still the 859 of one that isn't polar."]}, "run_times": {"this_calculation": ["Our DFT code, r²SCAN+D3 DFPT Γ-point phonons, permittivity and Born charges with their ground state (10 atoms, 5×5×5 k-mesh, further k-points of its own for the field's response): 10 s on 16 vCPUs (AMD EPYC)."]}}